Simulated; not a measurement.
{"material": "amorphous C₆₈Si₁₄N₁₃H₅ at 2.509 g/cm³", "family": "covalent amorphous films", "design": {"base": "C", "second": "H", "second_percent": 5, "third": "Si", "third_percent": 14, "fourth": "N", "fourth_percent": 13, "packing": 80}, "nominal_atomic_percent": {"C": 68.0, "H": 5.0, "N": 13.0, "Si": 14.0}, "method": "Learned potentials (NEPs) cooled 6 melts of about 100 atoms (starting temperature 4000 K) at 8.8 to 140 K/ps, at the design's density. Of several coolings of each, the amorphous one of lowest energy was annealed by the learned potential PET-MAD. The amorphous ones were 6 from NEP89. r²SCAN+rVV10 then relaxed each glass's atoms at 0 K. Springs hindered gas molecules from forming while it was hot, and where there is Si they also hinder any O from bonding to C or H. The density is an input. So fast a quench leaves far more dangling bonds than a real film has, and the composition may really crystallise or unmix. VASP then calculated the cells in r²SCAN+rVV10 at one k-point, without spin. A cell counts as relaxed if no force is over 0.15 eV/Å. A learned potential proposes how the ions follow a strain or a field, and directions in which it slides are pinned. That can leave one cell's modulus a fifth too high. The moduli are Voigt's averages, an upper bound. Neighbours are counted within 0.4 Å of the sum of their covalent radii but not across four-membered rings, and their means are over the atoms other than hydrogen. The mean bond length averages each kind of bond's median, and leaves out bonds to hydrogen. The formation energy is from the elements' crystals and molecules, whose runs had their own cutoff and k-meshes, with no correction. The electrons' responses are plain r²SCAN's. The spectrum is of independent electrons on a finer mesh, with the empty bands raised by HSE06's shift. The index is at 633 nm, from ε∞ in a finite field, with that spectrum's dispersion. A defect's absorption can pull a cell's index below √ε∞.", "check_against_measurements": {"summary": "Against measurements on deposited films, at their measured densities, this method's mean error, and its root-mean-square error in a change, were: Young's modulus 15% high and 31% (9 cases, and 4 with no value); index 31% high and 76% (10 cases, and 7 with no value); dielectric constant κ 4% low and 23% (13 cases, and 1 with no value). Over amorphous materials of all sorts, they were 1% high and 2% for 50 bond lengths, and 1% high and 13% for 53 coordination numbers. The index did no better than predicting no change. No formation energy or thermal conductivity was compared.", "properties": {"Young's modulus": {"bar": "missed, with an error in a change of 31%, against a bar of 22% and 143% for predicting no change", "least_change_taken_as_resolved": "37%"}, "dielectric constant κ": {"bar": "missed, with an error in a change of 23%, against a bar of 15% and 40% for predicting no change", "least_change_taken_as_resolved": "27%"}, "mean bond length": {"bar": "missed, with an error in a change of 2.7% among films, against a bar of 2% and 22% for predicting no change", "least_change_taken_as_resolved": "4%"}, "mean coordination number": {"bar": "missed, with an error in a change of 13% (15% among films), against a bar of 10% and 69% for predicting no change", "least_change_taken_as_resolved": "17%"}}, "failed": {"refractive index": "an error in a change of 76%, against a bar of 3.5% and 18% for predicting no change"}}, "density_g_per_cm3": {"mean": 2.509, "standard_error": 0.0, "cells": 6}, "youngs_modulus_gpa": {"mean": 251.528, "standard_error": 4.347, "cells": 6}, "mean_coordination": {"mean": 3.254, "standard_error": 0.018, "cells": 6}, "mean_bond_length_angstrom": {"mean": 1.571, "standard_error": 0.006, "cells": 6}, "formation_energy_ev_per_atom": {"mean": 0.231, "standard_error": 0.027, "cells": 6}, "pressure_gpa": {"mean": -0.077, "standard_error": 1.175, "cells": 6}, "reuss_lower_bound_on_youngs_modulus_gpa": 204.695, "neighbours": {"C": {"C": {"number": 2.733, "median_distance_angstrom": 1.441}, "H": {"number": 0.054, "median_distance_angstrom": 1.088}, "N": {"number": 0.071, "median_distance_angstrom": 1.372}, "Si": {"number": 0.32, "median_distance_angstrom": 1.894}}, "H": {"C": {"number": 0.733, "median_distance_angstrom": 1.088}, "N": {"number": 0.133, "median_distance_angstrom": 1.02}, "Si": {"number": 0.133, "median_distance_angstrom": 1.457}}, "N": {"C": {"number": 0.372, "median_distance_angstrom": 1.372}, "H": {"number": 0.051, "median_distance_angstrom": 1.02}, "Si": {"number": 2.449, "median_distance_angstrom": 1.745}}, "Si": {"C": {"number": 1.56, "median_distance_angstrom": 1.894}, "H": {"number": 0.048, "median_distance_angstrom": 1.457}, "N": {"number": 2.274, "median_distance_angstrom": 1.745}, "Si": {"number": 0.095, "median_distance_angstrom": 2.324}}}, "notes_on_the_results": {"remarks": ["Cell 1 gave no response to a field. Its gap in r²SCAN is under 0.25 eV, which is too narrow for a finite field.", "Cell 2 gave no response to a field. Its gap in r²SCAN is under 0.25 eV, which is too narrow for a finite field.", "Cell 3 gave no response to a field. Its gap in r²SCAN is under 0.25 eV, which is too narrow for a finite field.", "Cell 4 gave no response to a field. Its ε∞ was very uneven or far too large, as a level in the gap can make it, and is left out.", "HSE06's highest filled and lowest empty levels at Γ, which may be a defect's, lie 0.29, 0.52, 0.45, 0.57 eV apart in the cells. It puts the six levels on each side of the gap 0.52 eV further apart, on average, than r²SCAN does."]}, "run_times": ["melt and quenches on learned NEPs in LAMMPS, and an anneal on PET-MAD-S 1.6, 6 runs (100 to 101 atoms): 5,204 to 6,161 s each on 4 vCPUs (AMD EPYC).", "r²SCAN+rVV10 relaxation in VASP, 6 runs (100 to 101 atoms): 330 to 724 s each on 16 vCPUs (AMD EPYC).", "r²SCAN response to a field in VASP, with no result, 3 runs: 42 to 100 s each on 16 vCPUs (AMD EPYC).", "r²SCAN+rVV10 elastic constants in VASP, 6 runs (100 to 101 atoms): 507 to 1,059 s each on 16 vCPUs (AMD EPYC, Intel Xeon).", "HSE06 levels in VASP, 4 runs (100 to 101 atoms): 83 to 101 s each on 16 vCPUs (AMD EPYC).", "r²SCAN optical spectrum in VASP, 4 runs (100 to 101 atoms): 234 to 383 s each on 16 vCPUs (AMD EPYC).", "r²SCAN response to a field in VASP (100 atoms): 1,589 s on 16 vCPUs (AMD EPYC).", "a step, with no result: 9,152 s on 16 vCPUs (AMD EPYC).", "r²SCAN+rVV10 force constants in VASP (100 atoms): 983 s on 16 vCPUs (AMD EPYC)."]}